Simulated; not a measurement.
{"material": "amorphous Al₃₃Ge₂₈Si₂₆La₁₃ oxide", "family": "silicate glasses and oxynitrides", "design": {"base": "Al", "second": "La", "second_percent": 13, "third": "Si", "third_percent": 26, "fourth": "Ge", "fourth_percent": 28, "nitrogen": 0}, "nominal_atomic_percent": {"Al": 11.91, "Ge": 10.11, "La": 4.69, "O": 63.9, "Si": 9.39}, "method": "One cell of this glass, which learned potentials quenched from the melt and DFT then relaxed. One cell's values scatter about the glass's. Springs kept the hot anions from pairing. So fast a quench leaves more disorder than a real glass has, and the composition may really crystallise or unmix. VASP then calculated the cells in r²SCAN+rVV10 at one k-point, without spin. A cell counts as relaxed if no force is over 0.15 eV/Å. A learned potential proposes how the ions follow a strain or a field, and directions in which it slides are pinned. That can leave one cell's modulus a fifth too high. The moduli are Voigt's averages, an upper bound. Neighbours are counted within 1.32 times the cation's usual distance to its three nearest anions, and their means are over the cations. The mean bond length averages each kind of bond's median. The formation energy is from the elements' crystals and molecules, whose runs had their own cutoff and k-meshes, with no correction. ε∞ and the Born charges are plain r²SCAN's. The spectrum is VASP's r²SCAN+U, with a U of 3 eV on La's 4f shell, in Dudarev's form. It is of independent electrons on a 2×2×2 mesh, with the empty bands raised by HSE06's shift from r²SCAN+U's levels. Tauc's line is fitted where α is 30,000 to 200,000 per cm, and no gap is given where it ends well below the cells' lowest transitions. The index is at 633 nm, from ε∞ in a finite field, with that spectrum's dispersion.", "check_against_measurements": {"summary": "Against measurements on dense films and bulk glasses of oxides and oxynitrides, this method's mean error, and its root-mean-square error in a change, were: density 1% low and 5% (45 cases); Young's modulus 18% low and 21% (29 cases); index 1% high and 3% (34 cases); dielectric constant κ 3% low and 37% (76 cases); Tauc gap 13% low and 23% (31 cases, and 1 with no value). Over amorphous materials of all sorts, they were 1% high and 2% for 50 bond lengths, and 1% high and 13% for 53 coordination numbers. No formation energy or thermal conductivity was compared. Those cases had no U on La, so the Tauc gap and the index with it haven't been compared with measurements.", "properties": {"density": {"bar": "met", "least_change_taken_as_resolved": "12%"}, "Young's modulus": {"bar": "missed, with an error in a change of 21% (23% among films), against a bar of 11% and 64% for predicting no change", "least_change_taken_as_resolved": "26%"}, "refractive index": {"bar": "missed, with an error in a change of 4.1% among films, against a bar of 3.5% and 19% for predicting no change", "least_change_taken_as_resolved": "7%"}, "dielectric constant κ": {"bar": "missed, with an error in a change of 37% (45% among films), against a bar of 15% and 90% for predicting no change", "least_change_taken_as_resolved": "45%"}, "Tauc gap": {"bar": "missed, with an error in a change of 23%, against a bar of 9% and 39% for predicting no change", "least_change_taken_as_resolved": "26%"}, "mean bond length": {"bar": "missed, with an error in a change of 2.7% among films, against a bar of 2% and 22% for predicting no change", "least_change_taken_as_resolved": "4%"}, "mean coordination number": {"bar": "missed, with an error in a change of 13% (15% among films), against a bar of 10% and 69% for predicting no change", "least_change_taken_as_resolved": "17%"}}}, "atoms_in_the_cell": {"Al": 12, "Ge": 10, "La": 6, "O": 65, "Si": 9}, "density_g_per_cm3": 3.811, "youngs_modulus_gpa": 79.562, "mean_coordination": 4.676, "mean_bond_length_angstrom": 1.936, "formation_energy_ev_per_atom": -2.828, "static_dielectric_constant": 8.969, "refractive_index": 1.7, "tauc_gap_ev": 5.415, "bulk_modulus_gpa": 52.199, "shear_modulus_gpa": 31.928, "electronic_dielectric_constant": 2.837, "hse06_gap_between_levels_at_gamma_ev": 4.919, "failures": [], "structure_from_the_learned_potential": {"cubic_cell_side_angstrom": 11.194, "positions_angstrom": {"Al": [[3.973, 8.869, 2.612], [3.941, 10.401, 10.752], [2.834, 8.466, 5.501], [6.21, 6.071, 7.441], [7.684, 2.49, 5.327], [4.824, 6.331, 4.709], [0.984, 10.916, 0.105], [3.924, 3.637, 10.902], [2.124, 8.204, 0.693], [5.904, 0.111, 1.865], [1.911, 6.523, 3.457], [10.925, 0.513, 4.141]], "Ge": [[5.606, 5.322, 1.859], [3.106, 0.208, 4.191], [10.179, 2.092, 7.019], [9.905, 8.994, 10.607], [9.375, 10.524, 8.336], [0.015, 7.323, 5.545], [10.388, 1.722, 1.286], [4.66, 2.649, 5.825], [8.31, 6.794, 5.373], [5.172, 9.044, 7.964]], "La": [[7.281, 1.134, 10.422], [1.943, 4.353, 7.211], [1.885, 8.814, 8.674], [9.766, 5.56, 8.452], [8.585, 6.626, 1.571], [10.335, 4.172, 4.086]], "O": [[4.959, 7.819, 3.668], [2.298, 10.834, 10.123], [9.881, 10.555, 3.289], [6.25, 1.86, 1.963], [7.136, 4.321, 1.708], [1.083, 6.14, 8.719], [9.603, 7.334, 10.248], [8.827, 5.908, 3.983], [9.72, 4.545, 10.416], [7.896, 8.733, 3.141], [7.381, 0.881, 5.783], [1.706, 4.818, 3.315], [2.823, 4.512, 9.738], [8.454, 9.991, 6.98], [9.596, 7.911, 5.873], [4.992, 5.138, 3.459], [6.195, 7.696, 8.115], [1.428, 0.223, 4.426], [0.03, 5.707, 6.249], [6.241, 4.749, 8.555], [6.743, 7.353, 4.907], [4.459, 2.908, 7.568], [4.101, 1.018, 5.389], [3.429, 3.768, 5.206], [3.919, 0.514, 2.567], [6.164, 3.288, 5.407], [0.032, 3.245, 7.835], [9.388, 8.981, 1.144], [0.214, 2.92, 0.512], [0.655, 9.104, 0.098], [4.243, 9.321, 9.412], [5.252, 2.856, 10.088], [4.89, 5.893, 6.37], [3.422, 9.402, 0.95], [8.681, 2.292, 1.062], [2.959, 6.834, 4.851], [2.521, 2.397, 3.115], [3.701, 8.847, 6.96], [10.729, 1.889, 2.992], [4.363, 4.911, 0.759], [5.574, 9.787, 2.723], [6.392, 6.821, 1.47], [5.995, 10.552, 7.593], [7.939, 5.947, 6.864], [3.228, 2.28, 0.517], [10.784, 9.588, 8.911], [5.372, 0.011, 0.139], [0.322, 7.14, 3.847], [8.197, 2.805, 3.649], [7.696, 10.95, 1.671], [1.023, 3.221, 5.219], [10.444, 0.913, 5.783], [6.421, 9.777, 5.151], [1.57, 0.501, 1.529], [2.571, 7.574, 2.248], [9.05, 3.215, 6.214], [0.884, 5.433, 0.15], [1.208, 8.436, 6.266], [7.002, 2.171, 8.44], [2.524, 7.222, 10.495], [10.515, 0.344, 0.207], [9.611, 1.063, 8.391], [10.166, 4.861, 1.819], [8.574, 10.136, 9.901], [3.241, 9.61, 4.179]], "Si": [[6.382, 8.734, 3.885], [7.527, 2.807, 2.176], [2.788, 1.504, 1.794], [1.868, 5.773, 10.111], [8.741, 9.934, 2.347], [7.076, 10.638, 6.341], [10.804, 4.424, 0.4], [5.788, 3.213, 8.592], [2.192, 3.543, 4.158]]}}, "structure_relaxed_by_dft": {"cubic_cell_side_angstrom": 11.144, "positions_angstrom": {"Al": [[3.956, 8.816, 2.577], [3.933, 10.364, 10.694], [2.83, 8.424, 5.451], [6.171, 6.051, 7.429], [7.666, 2.507, 5.304], [4.794, 6.286, 4.714], [0.978, 10.865, 0.102], [3.898, 3.606, 10.84], [2.113, 8.162, 0.679], [5.877, 0.111, 1.861], [1.898, 6.475, 3.424], [10.881, 0.504, 4.161]], "Ge": [[5.54, 5.31, 1.851], [3.103, 0.21, 4.168], [10.153, 2.094, 7.019], [9.877, 8.948, 10.569], [9.34, 10.478, 8.29], [0.008, 7.308, 5.503], [10.34, 1.704, 1.295], [4.665, 2.639, 5.804], [8.258, 6.763, 5.352], [5.171, 9.024, 7.917]], "La": [[7.28, 1.122, 10.358], [1.97, 4.346, 7.176], [1.895, 8.797, 8.602], [9.734, 5.534, 8.399], [8.502, 6.594, 1.527], [10.294, 4.176, 4.07]], "O": [[4.905, 7.775, 3.673], [2.287, 10.794, 10.075], [9.858, 10.484, 3.306], [6.205, 1.857, 1.989], [7.078, 4.319, 1.68], [1.102, 6.139, 8.651], [9.565, 7.284, 10.208], [8.776, 5.896, 3.95], [9.672, 4.501, 10.352], [7.862, 8.677, 3.158], [7.339, 0.89, 5.707], [1.689, 4.773, 3.278], [2.82, 4.488, 9.671], [8.411, 9.957, 6.934], [9.538, 7.889, 5.854], [4.95, 5.096, 3.459], [6.213, 7.688, 8.067], [1.432, 0.238, 4.48], [0.024, 5.685, 6.198], [6.188, 4.752, 8.566], [6.675, 7.292, 4.902], [4.44, 2.89, 7.546], [4.131, 1.001, 5.36], [3.419, 3.741, 5.182], [3.922, 0.496, 2.535], [6.159, 3.327, 5.409], [0.055, 3.253, 7.83], [9.347, 8.925, 1.156], [0.226, 2.903, 0.528], [0.64, 9.057, 0.094], [4.229, 9.281, 9.36], [5.244, 2.826, 10.059], [4.82, 5.868, 6.387], [3.405, 9.361, 0.93], [8.64, 2.293, 1.061], [2.92, 6.773, 4.838], [2.535, 2.358, 3.108], [3.71, 8.823, 6.893], [10.683, 1.871, 3.004], [4.29, 4.883, 0.761], [5.553, 9.727, 2.705], [6.297, 6.824, 1.457], [5.972, 10.557, 7.573], [7.889, 5.891, 6.836], [3.189, 2.248, 0.484], [10.745, 9.53, 8.846], [5.368, 0.011, 0.13], [0.32, 7.126, 3.801], [8.165, 2.826, 3.634], [7.674, 10.908, 1.694], [1.018, 3.19, 5.204], [10.404, 0.877, 5.812], [6.362, 9.717, 5.149], [1.55, 0.476, 1.545], [2.572, 7.514, 2.218], [9.034, 3.211, 6.189], [0.881, 5.42, 0.128], [1.207, 8.419, 6.219], [6.992, 2.18, 8.382], [2.544, 7.2, 10.433], [10.46, 0.332, 0.201], [9.564, 1.071, 8.394], [10.11, 4.858, 1.798], [8.538, 10.073, 9.857], [3.206, 9.559, 4.123]], "Si": [[6.334, 8.68, 3.875], [7.482, 2.811, 2.167], [2.779, 1.478, 1.774], [1.877, 5.761, 10.049], [8.71, 9.877, 2.364], [7.035, 10.612, 6.303], [10.757, 4.403, 0.389], [5.767, 3.207, 8.566], [2.182, 3.509, 4.138]]}}, "run_times": ["melt and quench on the learned potential PET-MAD-S 1.6 (with VASP's single points, to correct its pressure), 6 runs (97 to 102 atoms): 11,774 to 17,745 s each on 4 vCPUs (AMD EPYC).", "r²SCAN+rVV10 relaxation in VASP, 6 runs (97 to 102 atoms): 409 to 2,652 s each on 16 vCPUs (AMD EPYC, Intel Xeon).", "r²SCAN response to a field in VASP, 4 runs (97 to 102 atoms): 1,169 to 3,343 s each on 16 vCPUs (AMD EPYC, Intel Xeon).", "r²SCAN+rVV10 force constants in VASP, 4 runs (97 to 102 atoms): 1,196 to 1,585 s each on 16 vCPUs (AMD EPYC, Intel Xeon).", "r²SCAN+rVV10 elastic constants in VASP, 6 runs (97 to 102 atoms): 1,831 to 3,037 s each on 16 vCPUs (AMD EPYC, Intel Xeon).", "HSE06 levels in VASP, 4 runs (97 to 102 atoms): 241 to 346 s each on 16 vCPUs (AMD EPYC, Intel Xeon).", "r²SCAN+U levels in VASP, 4 runs (97 to 102 atoms): 149 to 268 s each on 4 vCPUs (AMD EPYC, Intel Xeon).", "r²SCAN+U optical spectrum in VASP, 4 runs (97 to 102 atoms): 508 to 804 s each on 16 vCPUs (AMD EPYC, Intel Xeon)."]}